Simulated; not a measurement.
{"formula": "Ge14Si15P3", "space_group": "P1", "property": "orbital make-up of the electronic states", "method": {"name": "r²SCAN, with Löwdin's projections of the states", "program": "our DFT code", "known_error": "In our tests on 61 crystals, our DFT code and VASP agreed within 0.05 eV on a centre and 1 point on a share nine times in ten, but another choice of orbitals often changes a share by 10 to 60% of itself, and typically moves a centre by 0.1 eV, or by 0.3 for an early metal's d and 0.7 for a metal's p."}, "notes": ["Our DFT code projects the states on free atoms' orbitals, made orthogonal by Löwdin's method, and our own script averages over energy, so counts and shares are approximate.", "A shell's centre is the mean energy of the middle 80% of its filled states, over all its element's atoms, and its marks are the means around their 10% and 90% points. Its count includes its share of the bonds, so a formally empty shell has one too.", "Energies are from the Fermi level, and states are counted down to −17 eV. A shell may have gaps between its marks, so its centre is a mean and needn't be a level. Weight in a distant band can pull a mark far out, and the centre too.", "Densities of states are of both spins, and are converged to about 5%, except beside narrow peaks and in dips. Those at the Fermi level are averaged over about 0.1 eV, so beside a steep edge they take in its tail.", "The rest of the states lies in shells that aren't named, such as most elements' outer s, or in no orbital, as between the atoms."], "values": {"filled_shells": {"Ge 4s": {"electrons_per_atom": 1.3, "centre_eV": -10.08, "lower_mark_eV": -12.9, "upper_mark_eV": -5.3}, "Ge 4p": {"electrons_per_atom": 2.7, "centre_eV": -4.66, "lower_mark_eV": -10.0, "upper_mark_eV": -2.2}, "Si 3p": {"electrons_per_atom": 2.7, "centre_eV": -4.97, "lower_mark_eV": -10.2, "upper_mark_eV": -2.4}, "P 3p": {"electrons_per_atom": 3.5, "centre_eV": -5.39, "lower_mark_eV": -9.6, "upper_mark_eV": -2.5}}, "states_at_the_fermi_level_per_eV_per_atom": 0.18, "mean_states_per_eV_per_atom_in_ranges_from_the_fermi_level": {"−1.5 to 0 eV": 0.078, "−0.3 to 0 eV": 0.12, "0 to 0.3 eV": 0.28, "0 to 1.5 eV": 0.47}, "shares_at_the_fermi_level_percent": {"Si 3p": 30, "Ge 4p": 24, "Ge 4s": 14, "P 3p": 6, "the rest": 25}, "states_at_the_fermi_level_per_eV_per_atom_of_its_element": {"Ge 4s": 0.059, "Ge 4p": 0.098, "Si 3p": 0.11, "P 3p": 0.12}}, "structure": {"cell": {"a": 5.564, "b": 7.762, "c": 15.56, "alpha": 88.6, "beta": 88.38, "gamma": 88.39}, "sites": [["Ge", "1a", 0, 0, 0], ["Ge", "1a", 0.0008, 0.4848, 0.501], ["Ge", "1a", 0.0322, 0.5175, 0.7543], ["Ge", "1a", 0.2482, 0.0357, 0.6132], ["Ge", "1a", 0.2343, 0.5042, 0.1274], ["Ge", "1a", 0.2788, 0.5074, 0.623], ["Ge", "1a", 0.5009, 0.2579, 0.8785], ["Ge", "1a", 0.4981, 0.2467, 0.1296], ["Ge", "1a", 0.5109, 0.7714, 0.6213], ["Ge", "1a", 0.7283, 0.7514, 0.2515], ["Ge", "1a", 0.7799, 0.2699, 0.7541], ["Ge", "1a", 0.766, 0.7713, 0.7485], ["Ge", "1a", 0.9872, 0.5065, 0.0007], ["Ge", "1a", 0.9767, 0.4866, 0.2556], ["Si", "1a", -0.0071, -0.0085, 0.2525], ["Si", "1a", 0.0227, 0.0141, 0.7491], ["Si", "1a", 0.2289, -0.0109, 0.3758], ["Si", "1a", 0.257, 0.0075, 0.8728], ["Si", "1a", 0.264, 0.5187, 0.8796], ["Si", "1a", 0.2443, 0.4854, 0.3738], ["Si", "1a", 0.4714, 0.7352, 0.3774], ["Si", "1a", 0.4851, 0.7522, 0.1265], ["Si", "1a", 0.5096, 0.7619, 0.8762], ["Si", "1a", 0.483, 0.2315, 0.3817], ["Si", "1a", 0.735, 0.7603, 0.0019], ["Si", "1a", 0.7434, 0.2369, 0.5004], ["Si", "1a", 0.7495, 0.2533, 0.002], ["Si", "1a", 0.7359, 0.2346, 0.2565], ["Si", "1a", 0.7372, 0.7399, 0.4912], ["P", "1a", 0.2387, -0.0032, 0.1291], ["P", "1a", 0.5393, 0.2552, 0.6314], ["P", "1a", 0.9618, -0.0218, 0.4903]], "relaxed_in": "r²SCAN", "starting_structure": "a calculated one from the Open Quantum Materials Database"}, "ground_state": {"method": "r²SCAN", "program": "our DFT code", "energy_above_hull_meV_per_atom": 94, "magnetic_order": "none"}, "notes_on_the_results": {"notes": ["Within 1.5 eV of the Fermi level the density of states, per eV and atom and averaged over about 0.1 eV, is highest (0.59) at +1.15 eV. Within 1.5 eV of the Fermi level it is lowest (0.006) at −1.05 eV."]}, "run_times": {"this_property": ["Our DFT code, r²SCAN single point with density of states (32 atoms, 105 k-points, 540-point k-mesh for the density of states): 18 min on 16 vCPUs (AMD EPYC)."]}}